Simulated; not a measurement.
{"formula": "CoInF6", "space_group": "P-1", "property": "phonon spectrum", "method": {"name": "harmonic phonons by finite displacements in r²SCAN+U", "program": "The DFT code for the forces and phonopy 4.13 for the interpolation, with our own scripts for the force constants and sums", "known_error": "In our tests of r²SCAN on magnetic insulators, mostly with a U, the highest optical frequency at Γ, without any longitudinal shift, was typically 1% from the measured one and at worst 35% (17 crystals), and the entropy, which lacks the spins' part, up to 22% too low (4)."}, "notes": ["The force constants are from frozen waves at 8 distinct wavevectors, on a superlattice that is at least 10 Å across.", "The LO–TO splitting is from Born charges and ε∞ found by perturbation theory with PBEsol+U, on the crystal as relaxed in PBEsol+U, with a U of 3.32 eV on Co, so the longitudinal modes and the highest frequency are less sure than the rest.", "The optical frequencies at Γ are without the shift of the longitudinal modes.", "The sums over the modes are given whether or not the crystal survives to each temperature, and leave out anharmonicity, thermal expansion and the spins' part.", "An instability between the calculated wavevectors could be missed, as could a weak one to a uniform strain.", "The Debye temperature is that of a Debye spectrum with the same mean frequency, and can lie far from the usual one, which rests on the sound waves.", "The dispersion's lines are in the reciprocal axes of the conventional cell, and run from Γ up to the wave that doubles the primitive cell. A point with * is interpolated, which is least sure for the lowest branches, and can make a real mode imaginary. At ζ = 0 the longitudinal modes have their shift for that direction.", "Wavevectors q are in the reciprocal axes of the conventional cell.", "The remaining notes are on the crystal's structure and ground state.", "In our tests on five chlorides and bromides, the gap in r²SCAN with a U was up to 1.5 eV too narrow. We have tested no fluoride, whose gap may be several eV too narrow.", "r²SCAN+U can choose the wrong magnetic order, or give one to a crystal that really has none.", "With a U, an order of the d orbitals can distort a crystal far more than it really does."], "caution": "Some of these results are doubtful; see the notes after them.", "structure": {"cell": {"a": 5.057, "b": 5.074, "c": 5.489, "alpha": 63.19, "beta": 62.9, "gamma": 60.79}, "sites": [["Co", "1a", 0, 0, 0], ["In", "1h", 0.5, 0.5, 0.5], ["F", "2i", 0.1019, 0.3712, 0.763], ["F", "2i", 0.2325, 0.8929, 0.2428], ["F", "2i", 0.3776, 0.7639, 0.7572]], "relaxed_in": "r²SCAN+U (U = 2.3 eV on Co)", "starting_structure": "a calculated one, made by putting other elements into a structure from the Materials Project or the Crystallography Open Database and relaxing it with the learned potential PET-OMat"}, "values": {"has_imaginary_modes": false, "highest_frequency_cm-1": 632, "optical_frequencies_at_gamma_cm-1": [107, 129, 137, 141, 159, 182, 191, 196, 229, 234, 263, 288, 301, 341, 351, 360, 425, 502, 508, 516, 609], "highest_longitudinal_frequency_at_gamma_cm-1": 632, "frequencies_at_zone_boundary_cm-1": {"q = (1/2, 0, 0)": [50, 82, 98, 110, 121, 146, 151, 175, 180, 210, 228, 246, 256, 282, 301, 320, 326, 361, 362, 458, 480, 484, 607, 607], "q = (0, 1/2, 1/2)": [55, 63, 85, 104, 128, 141, 148, 153, 160, 194, 204, 220, 242, 244, 258, 306, 357, 370, 403, 502, 506, 516, 545, 587], "q = (1/2, 0, 1/2)": [55, 60, 80, 133, 142, 145, 155, 159, 189, 190, 218, 229, 248, 249, 297, 361, 367, 383, 395, 497, 507, 523, 527, 582], "q = (1/2, 1/2, 0)": [56, 59, 85, 131, 136, 138, 156, 159, 192, 197, 215, 234, 245, 250, 298, 352, 372, 372, 400, 500, 508, 519, 531, 584], "q = (0, 1/2, 0)": [63, 84, 107, 109, 123, 149, 151, 171, 182, 201, 224, 252, 276, 285, 302, 305, 330, 357, 358, 459, 465, 483, 607, 615], "q = (1/2, 1/2, 1/2)": [73, 87, 106, 113, 118, 141, 149, 171, 187, 194, 208, 245, 256, 276, 303, 319, 331, 353, 364, 459, 480, 483, 607, 609], "q = (0, 0, 1/2)": [76, 91, 110, 115, 122, 154, 159, 168, 191, 195, 223, 228, 240, 287, 305, 320, 330, 343, 354, 458, 466, 485, 611, 629]}, "dispersion_cm-1": {"(ζ, 0, 0)": {"ζ = 0": [0, 0, 0, 107, 129, 141, 149, 164, 182, 195, 210, 231, 234, 263, 288, 301, 341, 359, 374, 425, 506, 514, 609, 610], "ζ = 1/8*": [32, 33, 38, 99, 125, 148, 158, 162, 191, 199, 202, 231, 244, 262, 291, 301, 339, 357, 373, 429, 504, 511, 609, 610], "ζ = 1/4*": [58, 61, 68, 90, 122, 152, 159, 172, 184, 193, 228, 234, 253, 266, 297, 304, 335, 351, 370, 439, 497, 502, 607, 609], "ζ = 3/8*": [56, 77, 88, 104, 120, 149, 153, 177, 178, 202, 233, 242, 255, 278, 300, 314, 331, 352, 366, 451, 487, 490, 606, 608], "ζ = 1/2": [50, 82, 98, 110, 121, 146, 151, 175, 180, 210, 228, 246, 256, 282, 301, 320, 326, 361, 362, 458, 480, 484, 607, 607]}, "(0, ζ, 0)": {"ζ = 0": [0, 0, 0, 107, 129, 138, 154, 164, 182, 192, 209, 233, 234, 263, 288, 301, 348, 358, 368, 425, 502, 509, 609, 617], "ζ = 1/8*": [30, 33, 39, 106, 126, 143, 159, 163, 187, 196, 208, 231, 244, 262, 288, 303, 345, 353, 368, 431, 499, 506, 608, 617], "ζ = 1/4*": [53, 61, 72, 106, 123, 148, 157, 174, 181, 189, 231, 244, 256, 263, 288, 308, 332, 348, 367, 442, 488, 500, 607, 617], "ζ = 3/8*": [62, 78, 95, 111, 122, 150, 153, 173, 181, 193, 229, 251, 270, 283, 292, 314, 322, 348, 364, 456, 471, 490, 607, 616], "ζ = 1/2": [63, 84, 107, 109, 123, 149, 151, 171, 182, 201, 224, 252, 276, 285, 302, 305, 330, 357, 358, 459, 465, 483, 607, 615]}, "(0, 0, ζ)": {"ζ = 0": [0, 0, 0, 107, 129, 139, 143, 180, 182, 194, 196, 234, 255, 263, 288, 301, 341, 351, 360, 425, 502, 513, 609, 629], "ζ = 1/8*": [28, 31, 42, 111, 128, 139, 144, 177, 189, 196, 198, 232, 255, 268, 288, 302, 340, 348, 359, 430, 497, 510, 610, 629], "ζ = 1/4*": [54, 58, 80, 113, 125, 144, 151, 170, 191, 199, 213, 228, 250, 282, 287, 308, 338, 340, 355, 442, 485, 503, 610, 629], "ζ = 3/8*": [71, 80, 109, 114, 118, 153, 159, 163, 192, 198, 223, 226, 244, 287, 297, 319, 333, 341, 352, 456, 468, 492, 611, 629], "ζ = 1/2": [76, 91, 110, 115, 122, 154, 159, 168, 191, 195, 223, 228, 240, 287, 305, 320, 330, 343, 354, 458, 466, 485, 611, 629]}}, "density_of_states": {"bin_width_cm-1": 40, "percent_of_modes": [1, 7, 8, 15, 10, 9, 9, 6, 8, 7, 0, 4, 8, 0, 4, 4]}, "mean_frequency_cm-1": 276, "mean_frequency_by_element_cm-1": {"Co": 283, "In": 176, "F": 291}, "debye_temperature_of_the_mean_frequency_K": 529, "widest_gap_cm-1": 21, "branch_groups": [{"branches": 19, "range_cm-1": [0, 404], "kinetic_energy_percent": {"F": 72, "In": 15, "Co": 13}}, {"branches": 5, "range_cm-1": [425, 632], "kinetic_energy_percent": {"F": 88}}], "zero_point_energy_meV_per_atom": 51.3, "vibrational_free_energy_meV_per_atom": {"50 K": 51, "100 K": 49, "200 K": 36, "298 K": 15, "600 K": -90, "1000 K": -285}, "vibrational_entropy_J_per_K_mol_atoms": {"50 K": 2.1, "100 K": 7.0, "200 K": 16.9, "298 K": 24.7, "600 K": 40.5, "1000 K": 52.9}, "isochoric_heat_capacity_J_per_K_mol_atoms": {"50 K": 4.2, "100 K": 10.5, "200 K": 17.8, "298 K": 21.0, "600 K": 23.8, "1000 K": 24.5}, "isochoric_specific_heat_at_298_K_J_per_g_K": 0.584, "mean_on_site_force_constant_N_per_m": {"Co": 356, "In": 319, "F": 123}, "rms_displacement_along_one_axis_at_298_K_Å": {"Co": 0.093, "In": 0.097, "F": 0.127}, "rms_displacement_along_one_axis_at_0_K_Å": {"Co": 0.04, "In": 0.037, "F": 0.066}, "rms_displacement_by_axis_at_298_K_Å": {"Co": {"a": 0.103, "b": 0.097, "c": 0.085}, "In": {"a": 0.106, "b": 0.101, "c": 0.088}, "F": {"a": 0.13, "b": 0.128, "c": 0.126}}}, "ground_state": {"method": "r²SCAN+U", "program": "dft", "energy_above_hull_meV_per_atom": 9, "magnetic_order": "antiferromagnetic"}, "notes_on_the_results": {"notes": ["The zone's boundary is listed only where a wave doubles the cell. The softest mode there has 79% of its kinetic energy on F and 21% on In. F moves furthest.", "The forces are those of its calculated antiferromagnetic order at 0 K.", "Its d or f orbitals are ordered, and how its modes split depends on which of their states the search found.", "The remaining notes are on the crystal's structure and ground state.", "The crystal's relaxation began in space group R-3 with 8 atoms in the primitive cell, and didn't keep that symmetry."]}, "run_times": {"this_property": ["r²SCAN+U single point, 124 runs (spin-polarised): from 14 s (16 atoms, 108 k-points) to 55 s (32 atoms, 54 k-points) on 16 vCPUs (AMD EPYC), summing to 71 min.", "PBEsol+U single point, 4 runs (16 atoms, spin-polarised): from 7 s (24 k-points, light settings) to 17 s (48 k-points) on 4 vCPUs (AMD EPYC), summing to 46 s.", "PBEsol+U single point (16 atoms, 192 k-points, spin-polarised): 17 s on 16 vCPUs (AMD EPYC).", "PBEsol+U search for the lowest filling of the orbitals, 2 runs (16 atoms, 12 k-points, spin-polarised, light settings): 7 to 34 s each on 4 vCPUs (AMD EPYC).", "PBEsol+U relaxation (16 atoms, 48 k-points, spin-polarised, 8 steps): 20 s on 16 vCPUs (AMD EPYC).", "PBEsol+U single point with band energies, 2 runs (16 atoms, 192 k-points, spin-polarised): 18 s (bands at 29 k-points) and 28 s (bands at 133 k-points) on 16 vCPUs (AMD EPYC).", "PBEsol+U DFPT permittivity and Born charges with their ground state (16 atoms, 72 k-points, further k-points of its own for the field's response, spin-polarised): 2.8 min on 16 vCPUs (AMD EPYC).", "phonopy, phonon spectrum and thermal properties from given force constants (8 atoms): 3 s on 4 vCPUs (Intel Xeon).", "phonopy, phonon density of states from given force constants (8 atoms): 3 s on 4 vCPUs (Intel Xeon).", "phonopy, phonon dispersion from given force constants (8 atoms): 1 s on 4 vCPUs (Intel Xeon).", "Together these used 20 vCPU-hours."]}}